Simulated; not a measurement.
{"reaction": "InH2(OMe) → InH(OMe) + H", "what": "Loss of H from dihydrido(methoxo)indium as a radical, in the gas", "ligands": {"OMe": "methoxo"}, "about": "Each species is calculated as one uncharged molecule in vacuum, in its lowest form found, whatever its form in a real solid, liquid or vapour. Molecules are chosen to fill series, and some have never been made.", "series": ["Loss of H from MH2(OMe) as a radical, in the gas", "Loss of X from In(OMe)X2 as a radical, in the gas", "Loss of H from InH2Z as a radical, in the gas"], "method": {"program": "The DFT code, in Gaussian basis sets, with all electrons and scalar relativity (X2C).", "structures": "Shapes, conformers and spins were searched with the learned potential OrbMol-v2. The lowest few of each spin were then relaxed in PBE0-D3(BJ), which also gave the harmonic vibrations. That used x2c-TZVPPall on C and H, and the energies' basis on other atoms.", "energies": "Single points on those structures, each with a search for lower electronic states, in x2c-TZVPPall (quadruple zeta from K on) with added diffuse functions, and with no counterpoise correction. Open shells are unrestricted, and so is a singlet where that lowers it. Each species has the spin that is lowest in ωB97M-V, which is the main method. ωB97M(2) is a double hybrid.", "CCSD(T)": "On restricted Hartree–Fock orbitals, in x2c-TZVPPall, plus MP2's change on going to x2c-QZVPPall with added diffuse functions. Hf to Hg instead have cc-pwCVTZ-PP and cc-pwCVQZ-PP, with core potentials. The valence is correlated, with any shells just under it, and the rest is frozen. It isn't extrapolated to a complete basis.", "thermal_terms": "An ideal gas at 1 bar, of rigid rotors with PBE0-D3(BJ)'s unscaled harmonic vibrations. The entropy of modes under about 100 cm⁻¹ is damped by Grimme's formula. Only one conformer counts, so entropies and free energies of floppy molecules are rough. All the methods share these terms, and the spin–orbit shift.", "charges_and_bond_orders": "Intrinsic charges and spin populations come from the DFT code's own form of intrinsic atomic orbitals, and bond orders are Wiberg–Mayer indices in similar orbitals.", "spin_orbit_coupling": "Its shift is that of self-consistent two-component PBE0, in a triple-zeta basis with spin–orbit core potentials on heavy atoms. A light degenerate radical has its first-order lowering instead, and a free F, Cl or Br atom has its hydride's shift plus that lowering (an atom's from the DFT code's built-in PBE atom)."}, "check_against_measurements": "This reaction counts as unchecked, as the check had too few cases like it. On 36 measured main-group bond enthalpies (nearly all to H, halogens or alkyls, and none of them to Ga or In), ωB97M-V is off by a mean of 10 kJ/mol (3.1%), and passes the marks that were set beforehand.", "check_of_the_search": "Of 139 random reactions that were searched again, with 2.5 times the effort and other random starts, 0 of 263 species and 2 of 32 saddles came out over 4 kJ/mol lower. The largest fall in a barrier was 41 kJ/mol (13%). The reaction enthalpies moved by a mean of 0.1 kJ/mol (0.04%). That leaves out 1 whose repeat hadn't ended.", "products_less_reactants": {"enthalpy_at_298_K_kJ_per_mol": {"ωB97M-V": 296.2, "PBE0-D3(BJ)": 278.8, "r²SCAN-D4": 278.4, "ωB97M(2)": 293.2, "CCSD(T)": 294.2}, "agreement": "The 5 values agree on its sign. They span 18 kJ/mol, or 6% of ωB97M-V's.", "its_parts_kJ_per_mol": {"ωB97M-V electronic energy": 310.3, "spin–orbit shift": 0.1, "PBE0-D3(BJ) zero-point energy": -20.1, "heating to 298 K": 5.8}, "PBE0-D3(BJ)_entropy_at_298_K_J_per_mol_K": 123, "ωB97M-V_Gibbs_energy_at_1_bar_kJ_per_mol": {"298 K": 260, "500 K": 235, "700 K": 210}, "D3(BJ)_dispersion's_part_of_PBE0's_value_kJ_per_mol": 0.9}, "the_broken_bond_in_PBE0-D3(BJ)": {"ligand": "H", "distances_Å": {"In–H": 1.714}, "bond_order": 0.91, "relaxed_force_constant_N_per_m": 194, "ligand's_intrinsic_charge_e": -0.18, "ligand's_Bader_charge_e": -0.34, "electronic_energy_to_part_the_unrelaxed_fragments_kJ_per_mol": 295, "their_relaxation_afterwards_kJ_per_mol": {"the rest": -3, "the ligand": 0}}, "ceilings_on_the_rate": {"method": "A rough ceiling, as no path was searched: the equilibrium constant, times the rate at which the two products would rejoin if every collision of hard spheres 5 Å across did so, and at most kT/h. A barrier to rejoining, a change of spin or the need to line up makes the real rate lower, perhaps by powers of ten. It's the forward rate alone, in the high-pressure limit, so a small molecule at a reactor's pressure can be far slower, and a surface far faster. The rates aren't checked against measurements, and an error of 10 kJ/mol changes one 8-fold at 300 °C. The methods share their entropies, whose error can be tenfold too, and isn't in the spread.", "200 °C": {"log10_of_the_rate_per_s": {"ωB97M-V": -15.7, "PBE0-D3(BJ)": -13.8, "r²SCAN-D4": -13.8, "ωB97M(2)": -15.4, "CCSD(T)": -15.5}, "spread_across_methods_in_powers_of_ten": 2.0, "in_ωB97M-V": {"set_by": "the products' parting", "ΔH_kJ_per_mol": 298, "log10_of_the_prefactor_of_exp(−ΔH/RT)_per_s": 17.2}}, "300 °C": {"log10_of_the_rate_per_s": {"ωB97M-V": -10.0, "PBE0-D3(BJ)": -8.5, "r²SCAN-D4": -8.4, "ωB97M(2)": -9.8, "CCSD(T)": -9.9}, "spread_across_methods_in_powers_of_ten": 1.6, "in_ωB97M-V": {"set_by": "the products' parting", "ΔH_kJ_per_mol": 299, "log10_of_the_prefactor_of_exp(−ΔH/RT)_per_s": 17.2}}, "400 °C": {"log10_of_the_rate_per_s": {"ωB97M-V": -6.0, "PBE0-D3(BJ)": -4.7, "r²SCAN-D4": -4.7, "ωB97M(2)": -5.8, "CCSD(T)": -5.9}, "spread_across_methods_in_powers_of_ten": 1.4, "in_ωB97M-V": {"set_by": "the products' parting", "ΔH_kJ_per_mol": 299, "log10_of_the_prefactor_of_exp(−ΔH/RT)_per_s": 17.2}}}, "species": [{"species": "InH2(OMe)", "name": "dihydrido(methoxo)indium", "formula": "CH5InO", "spin": "singlet", "starts_relaxed": {"by the learned potential": 24, "by DFT, until clearly higher": 3}, "in_PBE0-D3(BJ)": {"bonds_to_the_centre": [{"ligand": "H", "count": 1, "distances_Å": {"In–H": 1.714}, "bond_order": 0.91, "relaxed_force_constant_N_per_m": 194, "ligand's_intrinsic_charge_e": -0.18}, {"ligand": "H", "count": 1, "distances_Å": {"In–H": 1.704}, "bond_order": 0.93, "relaxed_force_constant_N_per_m": 203, "ligand's_intrinsic_charge_e": -0.17}, {"ligand": "OMe", "count": 1, "distances_Å": {"In–O": 1.988}, "bond_order": 0.8, "relaxed_force_constant_N_per_m": 291, "ligand's_intrinsic_charge_e": -0.5}], "angles_degrees": {"H–In–H": [136], "H–In–O": [112]}, "centre's_charge_e": {"intrinsic": 0.85, "Bader": 1.32}, "dipole_moment_D": 1.66, "highest_filled_level_eV": -7.33, "orbital_gap_eV": 5.77, "zero_point_energy_kJ_per_mol": 138.8, "entropy_at_298_K_J_per_mol_K": 317, "strongest_harmonic_infrared_bands_[cm⁻¹,km/mol]": [[516, 192], [536, 106], [1127, 190], [1835, 110], [1878, 168]], "atoms_Å": "In 0.000 0.000 0.000; H -0.781 1.163 -0.989; H 1.089 0.029 1.310; C -1.363 -2.169 -1.555; O -0.486 -1.859 -0.511; H -2.221 -2.738 -1.176; H -0.860 -2.792 -2.304; H -1.760 -1.285 -2.076"}}, {"species": "InH(OMe)", "name": "hydrido(methoxo)indium", "formula": "CH4InO", "spin": "doublet", "⟨S²⟩_in_ωB97M-V": 0.757, "starts_relaxed": {"by the learned potential": 32, "by DFT, until clearly higher": 3}, "in_PBE0-D3(BJ)": {"bonds_to_the_centre": [{"ligand": "H", "count": 1, "distances_Å": {"In–H": 1.769}, "bond_order": 0.9, "relaxed_force_constant_N_per_m": 145, "ligand's_intrinsic_charge_e": -0.15}, {"ligand": "OMe", "count": 1, "distances_Å": {"In–O": 2.001}, "bond_order": 0.85, "relaxed_force_constant_N_per_m": 248, "ligand's_intrinsic_charge_e": -0.47}], "angles_degrees": {"H–In–O": [112]}, "centre's_charge_e": {"intrinsic": 0.63, "Bader": 0.94}, "centre's_intrinsic_spin_population": 0.68, "dipole_moment_D": 1.66, "highest_filled_level_eV": -5.85, "orbital_gap_eV": 2.84, "zero_point_energy_kJ_per_mol": 118.8, "entropy_at_298_K_J_per_mol_K": 325, "strongest_harmonic_infrared_bands_[cm⁻¹,km/mol]": [[489, 78], [1129, 208], [1573, 225], [2982, 137], [3034, 56]], "atoms_Å": "In 0.000 0.000 0.000; H -0.078 -1.312 -1.184; C -2.174 1.563 1.521; O -1.822 0.592 0.581; H -2.176 1.162 2.542; H -1.511 2.438 1.509; H -3.187 1.920 1.304"}}, {"species": "H", "name": "hydrogen atom", "formula": "H", "smiles": "[H]", "spin": "doublet", "⟨S²⟩_in_ωB97M-V": 0.75}], "run_times": ["search over shapes, conformers and spins, with the learned potential OrbMol-v2, 2 runs (7 to 8 atoms): 20 to 24 s each on 4 vCPUs (AMD EPYC).", "PBE0-D3(BJ) relaxations and vibrations, in the DFT code, 3 runs (1 to 8 atoms): 4 to 350 s each on 4 vCPUs (AMD EPYC, Intel Xeon).", "single points in four functionals, with PBE0's charges and bond orders, in the DFT code, 3 runs (1 to 8 atoms): 7 to 69 s each on 4 vCPUs (AMD EPYC, Intel Xeon).", "PBE0 single points without and with spin–orbit coupling, in the DFT code, 3 runs (1 to 8 atoms): 3 to 31 s each on 4 vCPUs (AMD EPYC).", "CCSD(T) in a triple-zeta basis, and MP2 in a quadruple-zeta one, in the DFT code, 2 runs (7 to 8 atoms): 19 to 66 s each on 8 vCPUs (AMD EPYC).", "CCSD(T) in a triple-zeta basis, and MP2 in a quadruple-zeta one, in the DFT code (1 atoms): 2 s on 4 vCPUs (AMD EPYC).", "PBE0-D3(BJ) single points of the two unrelaxed fragments, in the DFT code (7 atoms): 6 s on 4 vCPUs (AMD EPYC)."]}